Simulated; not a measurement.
{"formula": "NiGa5", "space_group": "I4/mcm", "property": "phonon spectrum", "method": {"name": "harmonic phonons by finite displacements in r²SCAN", "program": "The DFT code for the forces and phonopy 4.13 for the interpolation, with our own scripts for the force constants and sums", "known_error": "In our tests on crystals that r²SCAN makes metals without moments, the entropy at 298 K was typically 2% from the measured one and at worst 13% too low (13 crystals), the highest optical frequency at Γ, without any longitudinal shift, typically 4% and at worst 14% (14), and the zone's boundary wasn't tested."}, "notes": ["The force constants are from frozen waves at 4 distinct wavevectors, on a superlattice that is at least 12 Å across.", "The electrons are smeared by 0.15 eV, which weakens any anomaly that comes from the Fermi surface.", "The sums over the modes are given whether or not the crystal survives to each temperature, and leave out anharmonicity, thermal expansion and the electrons' part.", "The k-points can move a metal's low modes far: in our tests a denser mesh raised one by half in one metal, and made a large imaginary one real in another.", "An instability that the Fermi surface causes between the calculated wavevectors could be missed, as could a weak one to a uniform strain.", "The Debye temperature is that of a Debye spectrum with the same mean frequency, and can lie far from the usual one, which rests on the sound waves.", "The dispersion's lines are in the reciprocal axes of the conventional cell, and run from Γ up to the wave that doubles the primitive cell. A point with * is interpolated, which is least sure for the lowest branches, and can make a real mode imaginary.", "Wavevectors q are in the reciprocal axes of the conventional cell."], "values": {"has_imaginary_modes": false, "highest_frequency_cm-1": 279, "optical_frequencies_at_gamma_cm-1": [67, 67, 72, 81, 81, 95, 95, 113, 118, 118, 118, 122, 122, 129, 134, 136, 136, 139, 139, 146, 169, 169, 182, 182, 184, 187, 195, 199, 199, 202, 205, 243, 271], "frequencies_at_zone_boundary_cm-1": {"q = (1/2, 1/2, 0)": [50, 53, 55, 66, 70, 74, 85, 86, 98, 99, 106, 107, 120, 122, 124, 125, 134, 139, 141, 151, 153, 154, 155, 160, 161, 166, 175, 178, 182, 195, 196, 203, 203, 208, 228, 277], "q = (0, 0, 1)": [52, 52, 52, 52, 75, 75, 87, 87, 87, 88, 118, 123, 123, 123, 131, 131, 133, 134, 135, 144, 150, 150, 155, 163, 163, 172, 173, 180, 180, 180, 199, 199, 203, 208, 224, 279], "q = (1/2, 0, 1/2)": [57, 57, 61, 61, 68, 68, 84, 84, 98, 98, 110, 110, 123, 123, 129, 129, 134, 134, 140, 140, 146, 146, 157, 157, 167, 167, 183, 183, 189, 189, 193, 193, 200, 200, 261, 261]}, "dispersion_cm-1": {"(ζ, 0, 0)": {"ζ = 0": [0, 0, 0, 67, 67, 72, 81, 81, 95, 95, 113, 118, 118, 118, 121, 121, 129, 134, 136, 136, 139, 139, 146, 169, 169, 182, 182, 184, 187, 195, 199, 199, 202, 205, 243, 271], "ζ = 1/2*": [44, 49, 54, 64, 74, 79, 83, 87, 94, 95, 103, 111, 114, 121, 125, 130, 138, 140, 142, 143, 150, 155, 155, 158, 163, 168, 176, 183, 189, 193, 193, 194, 206, 208, 232, 276], "ζ = 1": [52, 52, 52, 52, 75, 75, 87, 87, 87, 88, 118, 123, 123, 123, 131, 131, 133, 134, 135, 144, 150, 150, 155, 163, 163, 172, 173, 180, 180, 180, 199, 199, 203, 208, 224, 279]}, "(ζ, ζ, 0)": {"ζ = 0": [0, 0, 0, 67, 67, 72, 81, 81, 95, 95, 113, 118, 118, 118, 121, 121, 129, 134, 136, 136, 139, 139, 146, 169, 169, 182, 182, 184, 187, 195, 199, 199, 202, 205, 243, 271], "ζ = 1/4*": [36, 47, 67, 67, 68, 72, 74, 86, 91, 93, 101, 117, 118, 122, 122, 124, 129, 139, 140, 143, 145, 147, 151, 158, 171, 177, 178, 178, 193, 193, 196, 197, 205, 206, 236, 274], "ζ = 1/2": [50, 53, 55, 66, 70, 74, 85, 86, 98, 99, 106, 107, 120, 122, 124, 125, 134, 139, 141, 151, 153, 154, 155, 160, 161, 166, 175, 178, 182, 195, 196, 203, 203, 208, 228, 277]}, "(0, 0, ζ)": {"ζ = 0": [0, 0, 0, 67, 67, 72, 81, 81, 95, 95, 113, 118, 118, 118, 121, 121, 129, 134, 136, 136, 139, 139, 146, 169, 169, 182, 182, 184, 187, 195, 199, 199, 202, 205, 243, 271], "ζ = 1/2*": [36, 36, 59, 59, 71, 71, 86, 89, 98, 98, 114, 115, 118, 118, 124, 124, 127, 127, 136, 137, 146, 146, 153, 161, 161, 180, 184, 191, 191, 191, 192, 192, 192, 197, 258, 264], "ζ = 1": [52, 52, 52, 52, 75, 75, 87, 87, 87, 88, 118, 123, 123, 123, 131, 131, 133, 134, 135, 144, 150, 150, 155, 163, 163, 172, 173, 180, 180, 180, 199, 199, 203, 208, 224, 279]}}, "density_of_states": {"bin_width_cm-1": 20, "percent_of_modes": [0, 1, 7, 10, 10, 9, 15, 15, 8, 16, 4, 1, 2, 3]}, "mean_frequency_cm-1": 138, "mean_frequency_by_element_cm-1": {"Ni": 169, "Ga": 132}, "debye_temperature_of_the_mean_frequency_K": 266, "widest_gap_cm-1": 12, "branch_groups": [{"branches": 34, "range_cm-1": [0, 212], "kinetic_energy_percent": {"Ga": 84, "Ni": 16}}, {"branches": 2, "range_cm-1": [224, 279], "kinetic_energy_percent": {"Ga": 64, "Ni": 36}}], "zero_point_energy_meV_per_atom": 25.8, "vibrational_free_energy_meV_per_atom": {"50 K": 25, "100 K": 20, "200 K": -2, "298 K": -36, "600 K": -184, "1000 K": -439}, "vibrational_entropy_J_per_K_mol_atoms": {"50 K": 4.6, "100 K": 14.0, "200 K": 28.4, "298 K": 37.7, "600 K": 54.8, "1000 K": 67.4}, "isochoric_heat_capacity_J_per_K_mol_atoms": {"50 K": 9.1, "100 K": 17.9, "200 K": 22.8, "298 K": 23.9, "600 K": 24.7, "1000 K": 24.8}, "isochoric_specific_heat_at_298_K_J_per_g_K": 0.352, "mean_on_site_force_constant_N_per_m": {"Ni": 107, "Ga": 83}, "rms_displacement_along_one_axis_at_298_K_Å": {"Ni": 0.084, "Ga": 0.106}, "rms_displacement_along_one_axis_at_0_K_Å": {"Ni": 0.044, "Ga": 0.047}, "rms_displacement_by_axis_at_298_K_Å": {"Ni": {"c": 0.082, "perpendicular to c": 0.085}, "Ga": {"c": 0.101, "perpendicular to c": 0.109}}}, "structure": {"cell": {"a": 6.276, "c": 9.604}, "sites": [["Ni", "4a", 0, 0, 0.25], ["Ga", "4c", 0, 0, 0], ["Ga", "16l", 0.1505, 0.6505, 0.1431]], "relaxed_in": "r²SCAN", "starting_structure": "a calculated one from the Materials Project"}, "ground_state": {"method": "r²SCAN", "program": "dft", "energy_above_hull_meV_per_atom": 35, "magnetic_order": "none"}, "notes_on_the_results": {"notes": ["The zone's boundary is listed only where a wave doubles the cell. The softest mode there has 100% of its kinetic energy on Ga, and moves the atoms mostly perpendicular to c. Ga moves furthest."]}, "run_times": {"this_property": ["r²SCAN single point (12 atoms, 8×8×8 k-mesh): 25 s on 4 vCPUs (AMD EPYC).", "r²SCAN single point, 27 runs: from 24 s (12 atoms, 8×8×8 k-mesh) to 94 s (24 atoms, 256 k-points) on 16 vCPUs (AMD EPYC), summing to 32 min.", "phonopy, phonon spectrum and thermal properties from given force constants (12 atoms): 2 s on 4 vCPUs (AMD EPYC).", "phonopy, phonon density of states from given force constants (12 atoms): 2 s on 4 vCPUs (AMD EPYC).", "phonopy, phonon dispersion from given force constants (12 atoms): 2 s on 4 vCPUs (AMD EPYC).", "Together these used 8.4 vCPU-hours."]}}